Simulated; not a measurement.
{"formula": "Rb2TbScTe4", "space_group": "P2/m", "property": "point defect", "of": {"defect": "Te vacancy", "site": ["Te", "2n", 0.2789, 0.5, 0.3059]}, "method": {"name": "DD-RSH-CAM supercell at one k-point, with the atoms held where r²SCAN+rVV10 left them after a search in PBEsol, and corrected for its size", "program": "VASP 6.6.1, with our DFT code for the band gap and the permittivities, and pydefect 0.10.1 for the correction", "known_error": "Seven anion vacancies' levels were 0.2 eV from measured ones on average."}, "notes": ["Charges from +2 to 0 were calculated, in a supercell of 48 atoms whose images lie 9.8 Å apart. There, at one mean-value k-point, away from Γ, VASP relaxed seven defect structures with PBEsol, and then, with r²SCAN+rVV10, the best at each charge that the defect held. A relaxation stops, often at its first step in the second functional, once it is predicted to gain under 4 meV more in the first or 8 meV in the second, and that gain is counted. One that runs out of steps may have up to 50 meV left. The size correction (after Kumagai and Oba) uses a static permittivity of 7.8 to 15.7 by axis. Of two sites it is on the one that is lowest at a charge of +2, by 0.17 eV in PBEsol. Its other charges were started only there, and on another site its levels may differ.", "The remaining notes are on the crystal's structure and ground state.", "Tb is calculated as trivalent, with its 4f electrons held in the core, so their moment and levels are left out. Its PAW file is pslibrary's, regenerated with an added f projector that was set by agreement with VASP.", "The gap in r²SCAN+rVV10 is typically 20 to 30% too narrow, by our tests."], "caution": "Some of these results are doubtful; see the notes after them.", "structure": {"cell": {"a": 7.626, "b": 4.399, "c": 8.792, "beta": 106.77}, "sites": [["Rb", "1a", 0, 0, 0], ["Rb", "1e", 0.5, 0.5, 0], ["Tb", "1f", 0, 0.5, 0.5], ["Sc", "1g", 0.5, 0, 0.5], ["Te", "2m", 0.2438, 0, 0.6996], ["Te", "2n", 0.2789, 0.5, 0.3059]], "relaxed_in": "r²SCAN+rVV10", "starting_structure": "a calculated one from the Alexandria database"}, "values": {"host_band_gap_eV": 2.11, "stable_charges": [2, 1, 0], "further_charges_may_be_stable": true, "transition_levels": [{"charges": "+2/+1", "above_valence_band_eV": 1.38, "below_conduction_band_eV": 0.73}, {"charges": "+1/0", "above_valence_band_eV": null, "below_conduction_band_eV": null}]}, "ground_state": {"method": "r²SCAN+rVV10", "program": "our DFT code", "energy_above_hull_meV_per_atom": 8, "magnetic_order_without_4f_moments": "none"}, "notes_on_the_results": {"notes": ["VASP then ran DD-RSH-CAM on three of the defect's structures and on the perfect cell, with the atoms held. Those are the states that were stable in r²SCAN or might become so, and the hybrid hasn't tested any other charge. The valence-band top is the perfect cell's highest level, moved by r²SCAN's step from its k-point to the true top, and the gap of 2.1 eV is DD-RSH-CAM's by our DFT code. Spin–orbit coupling is left out, and may narrow that gap by up to a few tenths of an eV. The 4f electrons of Tb are held in the core, so any band edge, level or trapping that they would bring is left out. DD-RSH-CAM's share of exact exchange falls from 100% at short range to 16% at long range, which is the inverse of the crystal's electronic permittivity, and is half way between at 0.4 Å.", "As the Fermi level rises through the gap, the defect's charge goes from +2 to +1, then 0. (+2/+1) lies 1.38 eV above the valence-band top and 0.73 eV below the conduction-band bottom. (+1/0) isn't settled: at a charge of 0, a further electron may well be held like the one before it, but this method can't show by how much. It isn't known whether the defect can turn negative.", "Counting from the valence-band top, the study from r²SCAN+rVV10's energies, in HSE06's gap of 1.7 eV, has (+2/+1) at 1.01 eV; (+1/0) not settled. That puts (+2/+1) 0.71 eV below HSE06's conduction-band bottom.", "At a charge of +2, its 2 nearest Sc (at first 2.99 Å away) move about 0.4 Å outwards, its nearest Tb (at first 3.09 Å away) moves about 0.35 Å outwards, and its 3 nearest Rb (at first 3.56 to 3.65 Å away) move by up to 0.1 Å outwards and 0.2 Å inwards. At a charge of +1, with one unpaired electron and 71% of the atoms' spin on two Sc and one Tb, its 2 nearest Sc (at first 2.99 Å away) move about 0.15 Å outwards, its nearest Tb (at first 3.09 Å away) moves about 0.2 Å outwards, and its 3 nearest Rb (at first 3.56 to 3.65 Å away) move by up to 0.3 Å inwards.", "These further numbers aren't settled. By DD-RSH-CAM's own states, at +2, +1 and 0, (+1/0) lies 0.17 eV inside the conduction band. The energy of so spread an electron depends on the cell. At its one k-point, the perfect crystal's lowest empty level lies 0.26 eV above the conduction-band bottom, and the electron gains up to 0.23 eV by exchange with itself."]}, "run_times": {"this_property": ["Our DFT code, r²SCAN DFPT permittivity and Born charges with their ground state (8 atoms, 80 k-points, 384-point k-mesh for the field's response in a reduced basis, 672-point k-mesh for the sum of the electric susceptibility): 7.1 min on 16 vCPUs (Intel Xeon).", "Our DFT code, RPA@r²SCAN dielectric matrix at one q-point with its ground state (8 atoms, 2 k-points, 1,178 empty bands, 150 eV screening cutoff): 37 s on 16 vCPUs (Intel Xeon).", "Our DFT code, DD-RSH-CAM single point (8 atoms, 48 k-points): 1.9 min on 16 vCPUs (Intel Xeon).", "Our DFT code, DD-RSH-CAM's screened stand-in single point with band energies (8 atoms, 48 k-points, bands at 1 k-point): 2.4 min on 16 vCPUs (Intel Xeon).", "Our DFT code, r²SCAN single point, 2 runs (8 atoms): 7 s (36 k-points) and 17 s (140 k-points) on 4 vCPUs (Intel Xeon).", "Our DFT code, r²SCAN single point with band energies (8 atoms, 36 k-points, bands at 96 k-points): 14 s on 16 vCPUs (Intel Xeon).", "Our DFT code, r²SCAN single point with band energies, 2 runs (8 atoms): 12 s (36 k-points, bands at 21 k-points) and 13 s (72 k-points, bands at 4 k-points) on 4 vCPUs (Intel Xeon).", "Our DFT code, HSE06 single point with band energies (8 atoms, 48 k-points, bands at 1 k-point): 1.9 min on 16 vCPUs (Intel Xeon).", "Our DFT code, r²SCAN DFPT Γ-point phonons, permittivity and Born charges with their ground state (8 atoms, 80 k-points, 384-point k-mesh for the field's response in a reduced basis, 672-point k-mesh for the sum of the electric susceptibility): 9.0 min on 16 vCPUs (Intel Xeon).", "pydefect, finite-size charge corrections, 11 runs: 2 to 3 s each on 4 vCPUs, summing to 26 s.", "Its runs, timed or not, include those on the perfect crystal, and the semilocal search for the defect's structures."]}}